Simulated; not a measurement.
{"material": "VAu₂ on O-terminated diamond(001)", "family": "contacts to diamond", "design": {"semiconductor": "diamond", "face": "(001)", "contact": "VAu2", "termination": "O"}, "name": "VAu₂ on O-terminated diamond(001)", "semiconductor": "diamond", "semiconductor_face": "(001)", "contact": "VAu2", "contact_structure": "relaxed from COD 1510476", "contact_space_group": "Cmcm", "spin": "none, so any magnetic order is left out", "terminating_element": "O", "segregated_element": null, "method": "Periodic cells of alternating semiconductor and contact, each with two interfaces and its own orientation of the contact, which takes the strain. The learned potential PET-MAD chose each cell's endings and arrangement. Our DFT code then relaxed all but the semiconductor's middle in r²SCAN (PAW, 480 eV). A barrier joins r²SCAN's Fermi level to the bulk's HSE06 band edges through the electrostatic potential in that middle, with spin–orbit coupling in the valence edge. It and the interface energy are means of the cell's two interfaces. The interface energy is against the bulk semiconductor and the strained contact, whose strain energy is the learned potential's, at the chemical potentials given, which are in the middle of any range that is left free, and against the pure element for any added atoms. That with no reservoir has each cell at the potentials that favour it least, of those that the two crystals allow. A relaxation has settled once its forces are under 0.12 eV/Å and the next step promises under 0.03 eV, or once they are under 0.35 eV/Å and two steps have gained under 0.03 eV.", "check_against_measurements": {"summary": "This method failed its comparison with measurements on such contacts. Against published hole barriers of 38 contacts on bare or terminated diamond, it was 0.62 eV off (root mean square), and 0.31 eV too high on average. The difference between two contacts or terminations was 0.66 eV off, which ties with the 0.67 eV of predicting none. Compounds and interface energies are unchecked. That comparison came before terminated faces were made to keep their order, and a rerun of most of those cases was no better. The calculated gap is 5.30 eV, against a measured 5.47 (as quoted by Baumann and Nemanich, Journal of Applied Physics 83, 2072, 1998). So these values are this method's, and aren't known to be a real contact's.", "properties": {}}, "notes": ["with one cell, the barrier is that of the arrangement found, and another search could give a different one", "the interface energy includes the added atoms' binding, against their own gas or crystal, so it can be negative", "every interface is clean and at 0 K; the search lets the outer 3 to 4 Å of each crystal mix, which for a reactive metal can take up most or all of the contact, as that may be only 11 Å thick", "the search is short and can miss the lowest arrangement, and the barriers have no image lowering or band bending", "the k-mesh is shifted to leave out the zone's centre, so states at a band's very edge aren't sampled; a negative barrier means that the Fermi level lies in the band, and its size is rough", "VASP supplied the band edges' small steps from the k-mesh to the true extrema, and the spin–orbit shift", "each face has one terminating atom for each of its outer atoms, and the search favoured arrangements that keep that layer on it under the contact"], "electron_barrier_eV": 3.43, "hole_barrier_eV": 1.87, "hse06_band_gap_eV": 5.3, "interface_energy_J_per_m2": -2.52, "interface_energy_with_no_reservoir_J_per_m2": -2.52, "values_are": "means over the cells", "cells_without_a_result": 0, "barrier_standard_error_eV": 0.52, "barrier_standard_error_is": "from the 0.52 eV by which such a contact's cells usually scatter", "chemical_potentials_against_the_elements_eV": {"C": 0.0, "V": 0.02, "Au": 0.02}, "cells": [{"contact_face": "(112)", "contact_strains_percent": [4.5, 3.5], "area_angstrom2": 50.7, "formula": "C176Au26O16V14", "electron_barrier_eV": 3.43, "hole_barrier_eV": 1.87, "interface_energy_J_per_m2": -2.52, "k_mesh": [6, 4, 1], "largest_force_eV_per_angstrom": 0.206, "relaxation_settled": true, "thickest_mixed_layer_angstrom": 0.0, "contact_atoms": 40, "contact_atoms_over_3.6_angstrom_from_the_semiconductors": 33, "structure_from_the_learned_potential": {"lattice_angstrom": [[5.035, 0.0, 0.0], [0.0, 10.071, 0.0], [0.191, -1.671, 36.503]], "species": ["Au", "Au", "V", "Au", "V", "Au", "Au", "Au", "Au", "V", "V", "O", "O", "O", "O", "O", "O", "O", "O", "C", "C", "C", "C", "C", "C", "C", "C", "C", "C", "C", "C", "C", "C", "C", "C", "C", "C", "C", "C", "C", "C", "C", "C", "C", "C", "C", "C", "C", "C", "C", "C", "C", "C", "C", "C", "C", "C", "C", "C", "C", "C", "C", "C", "C", "C", "C", "C", "C", "C", "C", "C", "C", "C", "C", "C", "C", "C", "C", "C", "C", "C", "C", "C", "C", "C", "C", "C", "C", "C", "C", "C", "C", "C", "C", "C", "C", "C", "C", "C", "C", "C", "C", "C", "C", "C", "C", "C", "C", "C", "C", "C", "C", "C", "C", "C", "C", "C", "C", "C", "C", "C", "C", "C", "C", "C", "C", "C", "C", "C", "C", "C", "C", "C", "C", "C", "C", "C", "C", "C", "C", "C", "C", "C", "C", "C", "C", "C", "C", "C", "C", "C", "C", "C", "C", "C", "C", "C", "C", "C", "C", "C", "C", "C", "C", "C", "C", "C", "C", "C", "C", "C", "C", "C", "C", "C", "C", "C", "C", "C", "C", "C", "C", "C", "C", "C", "C", "C", "C", "C", "C", "C", "C", "C", "C", "C", "O", "O", "O", "O", "O", "O", "O", "O", "V", "V", "Au", "Au", "Au", "Au", "Au", "Au", "V", "V", "Au", "Au", "Au", "V", "V", "Au", "Au", "Au", "Au", "V", "V", "Au", "Au", "Au", "Au", "V", "V", "Au", "Au"], "cartesian_positions_angstrom": [[4.51, 4.162, -14.713], [1.955, 5.329, -14.121], [4.748, 6.752, -13.809], [0.382, 1.528, -13.308], [2.568, 10.045, -13.272], [2.865, 2.55, -12.979], [2.361, 7.541, -12.542], [4.94, 8.997, -12.24], [3.85, 5.103, -12.065], [0.005, 2.599, -10.992], [2.521, 10.002, -10.853], [1.166, 3.76, -10.194], [3.828, 1.258, -10.165], [1.232, 1.266, -10.153], [1.261, 8.804, -10.145], [3.776, 3.72, -10.14], [3.745, 8.788, -10.129], [5.029, 6.29, -9.718], [2.514, 6.308, -9.684], [1.243, 6.301, -8.874], [3.786, 6.29, -8.869], [0.839, 3.787, -8.85], [0.832, 8.803, -8.849], [4.182, 3.787, -8.831], [4.202, 8.806, -8.845], [4.22, 1.247, -8.821], [0.828, 1.242, -8.818], [1.179, 2.512, -8.021], [3.821, 7.547, -8.013], [1.179, 10.058, -8.01], [1.22, 5.043, -8.029], [3.859, 2.517, -8.014], [1.216, 7.55, -8.01], [3.81, 5.034, -8.012], [3.862, -0.009, -8.014], [2.52, 2.514, -7.2], [2.518, -0.0, -7.194], [2.521, 7.58, -7.155], [2.514, 5.003, -7.162], [5.036, 7.518, -7.07], [5.038, 5.059, -7.084], [5.037, 2.526, -7.043], [5.038, 10.068, -7.038], [2.513, 6.288, -6.259], [2.517, 8.821, -6.258], [2.515, 1.259, -6.278], [2.52, 3.766, -6.257], [5.037, 3.784, -6.194], [-0.0, 6.289, -6.196], [0.003, 8.798, -6.198], [5.035, 1.265, -6.186], [3.766, 6.292, -5.34], [3.77, 8.811, -5.342], [1.269, 3.774, -5.337], [1.268, 1.257, -5.343], [1.267, 8.812, -5.336], [1.267, 6.292, -5.337], [3.771, 3.772, -5.334], [3.765, 1.257, -5.346], [3.771, 10.071, -4.449], [1.267, 2.511, -4.45], [1.269, 7.551, -4.448], [3.768, 2.508, -4.448], [1.265, 0.003, -4.446], [3.767, 7.552, -4.45], [3.768, 5.036, -4.447], [1.268, 5.033, -4.447], [2.518, 7.553, -3.561], [2.518, 0.0, -3.561], [2.518, 2.518, -3.561], [2.518, 5.036, -3.561], [0.0, 7.553, -3.561], [0.0, 0.0, -3.561], [0.0, 2.518, -3.561], [5.036, 5.036, -3.561], [2.518, 8.812, -2.67], [2.518, 1.259, -2.67], [2.518, 3.777, -2.67], [2.518, 6.294, -2.67], [0.0, 8.812, -2.67], [0.0, 1.259, -2.67], [5.036, 3.777, -2.67], [5.036, 6.294, -2.67], [3.777, 6.294, -1.78], [3.777, 8.812, -1.78], [3.777, 1.259, -1.78], [3.777, 3.777, -1.78], [1.259, 6.294, -1.78], [1.259, 8.812, -1.78], [1.259, 1.259, -1.78], [1.259, 3.777, -1.78], [3.777, 7.553, -0.89], [3.777, 10.071, -0.89], [3.777, 2.518, -0.89], [3.777, 5.036, -0.89], [1.259, 7.553, -0.89], [1.259, 10.071, -0.89], [1.259, 2.518, -0.89], [1.259, 5.036, -0.89], [0.0, 5.036, 0.0], [0.0, 7.553, 0.0], [0.0, 0.0, 0.0], [0.0, 2.518, 0.0], [2.518, 5.036, 0.0], [2.518, 7.553, 0.0], [2.518, 0.0, 0.0], [2.518, 2.518, 0.0], [0.0, 6.294, 0.89], [0.0, 8.812, 0.89], [0.0, 1.259, 0.89], [5.036, 3.777, 0.89], [2.518, 6.294, 0.89], [2.518, 8.812, 0.89], [2.518, 1.259, 0.89], [2.518, 3.777, 0.89], [1.259, 3.777, 1.78], [1.259, 6.294, 1.78], [1.259, 8.812, 1.78], [1.259, 1.259, 1.78], [3.777, 3.777, 1.78], [3.777, 6.294, 1.78], [3.777, 8.812, 1.78], [3.777, 1.259, 1.78], [1.259, 5.036, 2.67], [1.259, 7.553, 2.67], [1.259, 0.0, 2.67], [1.259, 2.518, 2.67], [3.777, 5.036, 2.67], [3.777, 7.553, 2.67], [3.777, 0.0, 2.67], [3.777, 2.518, 2.67], [2.518, 2.518, 3.561], [2.518, 5.036, 3.561], [2.518, 7.553, 3.561], [2.518, 0.0, 3.561], [5.036, 2.518, 3.561], [5.036, 5.036, 3.561], [5.036, 7.553, 3.561], [0.0, 0.0, 3.561], [2.515, 3.777, 4.444], [2.516, 1.259, 4.444], [2.514, 8.812, 4.446], [2.517, 6.293, 4.447], [0.005, 1.257, 4.455], [5.036, 3.779, 4.454], [-0.002, 8.811, 4.455], [5.035, 6.296, 4.453], [3.763, 3.782, 5.335], [3.766, 1.259, 5.332], [1.27, 3.779, 5.34], [1.266, 8.806, 5.341], [1.266, 6.295, 5.339], [1.273, 1.256, 5.342], [3.764, 8.807, 5.337], [3.767, 6.297, 5.337], [3.761, 2.521, 6.216], [1.266, 2.519, 6.225], [3.766, 5.037, 6.226], [1.265, 10.064, 6.23], [1.263, 5.038, 6.23], [1.268, 7.55, 6.235], [3.758, 7.553, 6.233], [3.768, -0.002, 6.22], [5.029, 2.517, 7.075], [-0.008, 7.562, 7.072], [5.029, 5.027, 7.086], [-0.007, 0.007, 7.082], [2.516, 2.518, 7.144], [2.517, 5.04, 7.148], [2.522, 10.06, 7.143], [2.516, 7.552, 7.172], [5.036, 6.294, 7.925], [5.033, 8.819, 7.943], [5.035, 3.744, 7.962], [5.033, 1.292, 7.951], [2.513, 1.23, 8.038], [2.519, 3.803, 8.052], [2.519, 6.29, 8.085], [2.512, 8.811, 8.095], [3.816, 1.259, 8.884], [1.213, 1.258, 8.887], [1.172, 6.29, 8.888], [3.823, 3.768, 8.908], [1.214, 3.774, 8.904], [1.176, 8.818, 8.914], [3.868, 6.293, 8.911], [3.851, 8.811, 8.934], [0.85, 7.545, 9.71], [0.833, 0.015, 9.731], [4.192, 0.018, 9.723], [1.261, 2.509, 9.742], [3.782, 2.507, 9.745], [0.831, 5.032, 9.738], [4.214, 5.024, 9.742], [4.236, 7.542, 9.756], [2.523, 2.525, 10.54], [0.009, 2.477, 10.62], [1.424, 7.524, 10.946], [1.285, 5.043, 11.031], [1.2, 0.089, 11.049], [3.827, 0.106, 11.05], [3.812, 7.49, 11.066], [3.783, 4.999, 11.05], [2.549, 6.185, 11.602], [5.013, 0.607, 12.294], [0.199, 8.036, 12.836], [2.342, 1.68, 13.31], [4.908, 2.901, 13.713], [2.19, 6.368, 14.147], [4.257, 0.442, 14.9], [1.699, 9.187, 14.729], [4.144, 7.923, 15.048], [2.248, 3.89, 14.797], [4.75, 5.314, 15.033], [1.68, 1.579, 16.223], [4.113, 2.895, 16.589], [0.319, 7.609, 16.631], [1.695, 4.221, 16.738], [2.857, 8.744, 17.22], [0.287, -0.086, 17.896], [4.334, 5.388, 17.859], [1.82, 6.398, 18.552], [2.839, 1.169, 18.759], [4.426, 7.703, 19.144], [0.397, 2.532, 18.987], [2.867, 3.748, 19.558], [2.065, 8.882, 19.998], [4.502, -0.021, 20.624], [0.364, 4.883, 20.586], [2.125, 1.382, 20.801], [2.972, 6.23, 21.088], [0.371, 7.481, 21.616]]}, "structure_relaxed_in_r2scan": {"lattice_angstrom": [[5.035, 0.0, 0.0], [0.0, 10.071, 0.0], [0.402, -1.64, 36.5]], "species": ["Au", "Au", "V", "Au", "V", "Au", "Au", "Au", "Au", "V", "V", "O", "O", "O", "O", "O", "O", "O", "O", "C", "C", "C", "C", "C", "C", "C", "C", "C", "C", "C", "C", "C", "C", "C", "C", "C", "C", "C", "C", "C", "C", "C", "C", "C", "C", "C", "C", "C", "C", "C", "C", "C", "C", "C", "C", "C", "C", "C", "C", "C", "C", "C", "C", "C", "C", "C", "C", "C", "C", "C", "C", "C", "C", "C", "C", "C", "C", "C", "C", "C", "C", "C", "C", "C", "C", "C", "C", "C", "C", "C", "C", "C", "C", "C", "C", "C", "C", "C", "C", "C", "C", "C", "C", "C", "C", "C", "C", "C", "C", "C", "C", "C", "C", "C", "C", "C", "C", "C", "C", "C", "C", "C", "C", "C", "C", "C", "C", "C", "C", "C", "C", "C", "C", "C", "C", "C", "C", "C", "C", "C", "C", "C", "C", "C", "C", "C", "C", "C", "C", "C", "C", "C", "C", "C", "C", "C", "C", "C", "C", "C", "C", "C", "C", "C", "C", "C", "C", "C", "C", "C", "C", "C", "C", "C", "C", "C", "C", "C", "C", "C", "C", "C", "C", "C", "C", "C", "C", "C", "C", "C", "C", "C", "C", "C", "C", "O", "O", "O", "O", "O", "O", "O", "O", "V", "V", "Au", "Au", "Au", "Au", "Au", "Au", "V", "V", "Au", "Au", "Au", "V", "V", "Au", "Au", "Au", "Au", "V", "V", "Au", "Au", "Au", "Au", "V", "V", "Au", "Au"], "cartesian_positions_angstrom": [[4.476, 4.15, -14.733], [1.926, 5.299, -14.164], [4.752, 6.722, -13.833], [0.53, 1.488, -13.385], [2.607, 9.959, -13.273], [3.007, 2.455, -12.997], [2.326, 7.501, -12.556], [4.959, 8.98, -12.276], [3.719, 5.046, -12.092], [-0.023, 2.552, -11.01], [2.527, 9.987, -10.897], [1.128, 3.752, -10.205], [3.832, 1.254, -10.166], [1.231, 1.259, -10.168], [1.273, 8.806, -10.142], [3.777, 3.719, -10.142], [3.746, 8.798, -10.124], [5.023, 6.298, -9.707], [2.512, 6.288, -9.68], [1.242, 6.292, -8.873], [3.784, 6.296, -8.865], [0.823, 3.78, -8.87], [0.84, 8.814, -8.861], [4.182, 3.782, -8.84], [4.191, 8.811, -8.849], [4.215, 1.248, -8.827], [0.83, 1.248, -8.834], [1.183, 2.516, -8.028], [3.814, 7.555, -8.011], [1.183, 10.068, -8.017], [1.217, 5.031, -8.03], [3.856, 2.516, -8.013], [1.212, 7.554, -8.021], [3.811, 5.033, -8.014], [3.855, -0.005, -8.013], [2.518, 2.518, -7.204], [2.517, -0.0, -7.194], [2.512, 7.576, -7.167], [2.513, 5.012, -7.169], [5.034, 7.525, -7.075], [5.036, 5.067, -7.075], [5.041, 2.517, -7.044], [5.038, 10.065, -7.041], [2.516, 6.294, -6.261], [2.517, 8.815, -6.264], [2.518, 1.26, -6.279], [2.519, 3.771, -6.264], [5.038, 3.783, -6.203], [-0.001, 6.298, -6.192], [-0.0, 8.801, -6.195], [5.037, 1.256, -6.184], [3.766, 6.296, -5.339], [3.767, 8.813, -5.342], [1.267, 3.779, -5.344], [1.271, 1.26, -5.342], [1.268, 8.813, -5.34], [1.268, 6.296, -5.339], [3.772, 3.78, -5.343], [3.766, 1.26, -5.341], [3.769, 10.072, -4.45], [1.268, 2.519, -4.451], [1.269, 7.556, -4.449], [3.767, 2.52, -4.451], [1.266, 0.002, -4.45], [3.767, 7.556, -4.45], [3.768, 5.038, -4.45], [1.267, 5.036, -4.451], [2.518, 7.553, -3.561], [2.518, 0.0, -3.561], [2.518, 2.518, -3.561], [2.518, 5.036, -3.561], [0.0, 7.553, -3.561], [0.0, 0.0, -3.561], [0.0, 2.518, -3.561], [5.036, 5.036, -3.561], [2.518, 8.812, -2.67], [2.518, 1.259, -2.67], [2.518, 3.777, -2.67], [2.518, 6.294, -2.67], [0.0, 8.812, -2.67], [0.0, 1.259, -2.67], [5.036, 3.777, -2.67], [5.036, 6.294, -2.67], [3.777, 6.294, -1.78], [3.777, 8.812, -1.78], [3.777, 1.259, -1.78], [3.777, 3.777, -1.78], [1.259, 6.294, -1.78], [1.259, 8.812, -1.78], [1.259, 1.259, -1.78], [1.259, 3.777, -1.78], [3.777, 7.553, -0.89], [3.777, 10.071, -0.89], [3.777, 2.518, -0.89], [3.777, 5.036, -0.89], [1.259, 7.553, -0.89], [1.259, 10.071, -0.89], [1.259, 2.518, -0.89], [1.259, 5.036, -0.89], [0.0, 5.036, 0.0], [0.0, 7.553, 0.0], [0.0, 0.0, 0.0], [0.0, 2.518, 0.0], [2.518, 5.036, 0.0], [2.518, 7.553, 0.0], [2.518, 0.0, 0.0], [2.518, 2.518, 0.0], [0.0, 6.294, 0.89], [0.0, 8.812, 0.89], [0.0, 1.259, 0.89], [5.036, 3.777, 0.89], [2.518, 6.294, 0.89], [2.518, 8.812, 0.89], [2.518, 1.259, 0.89], [2.518, 3.777, 0.89], [1.259, 3.777, 1.78], [1.259, 6.294, 1.78], [1.259, 8.812, 1.78], [1.259, 1.259, 1.78], [3.777, 3.777, 1.78], [3.777, 6.294, 1.78], [3.777, 8.812, 1.78], [3.777, 1.259, 1.78], [1.259, 5.036, 2.67], [1.259, 7.553, 2.67], [1.259, 0.0, 2.67], [1.259, 2.518, 2.67], [3.777, 5.036, 2.67], [3.777, 7.553, 2.67], [3.777, 0.0, 2.67], [3.777, 2.518, 2.67], [2.518, 2.518, 3.561], [2.518, 5.036, 3.561], [2.518, 7.553, 3.561], [2.518, 0.0, 3.561], [5.036, 2.518, 3.561], [5.036, 5.036, 3.561], [5.036, 7.553, 3.561], [0.0, 0.0, 3.561], [2.519, 3.776, 4.445], [2.517, 1.258, 4.447], [2.517, 8.813, 4.448], [2.514, 6.295, 4.449], [-0.002, 1.256, 4.454], [5.036, 3.777, 4.453], [-0.001, 8.812, 4.455], [5.036, 6.296, 4.455], [3.767, 3.776, 5.337], [3.765, 1.253, 5.341], [1.271, 3.775, 5.337], [1.267, 8.814, 5.342], [1.266, 6.299, 5.345], [1.268, 1.254, 5.34], [3.766, 8.813, 5.34], [3.766, 6.299, 5.338], [3.766, 2.515, 6.223], [1.27, 2.514, 6.224], [3.767, 5.036, 6.222], [1.27, 10.068, 6.237], [1.273, 5.034, 6.226], [1.27, 7.56, 6.238], [3.764, 7.558, 6.234], [3.767, -0.003, 6.236], [5.036, 2.519, 7.075], [-0.004, 7.556, 7.079], [5.036, 5.028, 7.074], [-0.001, 0.007, 7.091], [2.518, 2.515, 7.147], [2.523, 5.043, 7.15], [2.52, 10.06, 7.162], [2.52, 7.553, 7.175], [5.035, 6.286, 7.923], [5.031, 8.817, 7.948], [5.038, 3.75, 7.95], [5.035, 1.292, 7.958], [2.517, 1.233, 8.057], [2.521, 3.803, 8.047], [2.521, 6.293, 8.088], [2.517, 8.809, 8.107], [3.82, 1.261, 8.905], [1.216, 1.26, 8.905], [1.176, 6.29, 8.883], [3.824, 3.782, 8.894], [1.22, 3.785, 8.892], [1.179, 8.812, 8.919], [3.866, 6.289, 8.907], [3.85, 8.809, 8.944], [0.847, 7.538, 9.717], [0.817, 0.011, 9.748], [4.209, 0.014, 9.749], [1.248, 2.528, 9.745], [3.786, 2.527, 9.745], [0.836, 5.036, 9.732], [4.216, 5.025, 9.743], [4.225, 7.534, 9.758], [2.516, 2.541, 10.547], [-0.003, 2.538, 10.592], [1.412, 7.512, 10.951], [1.304, 5.06, 11.011], [1.191, 0.075, 11.064], [3.846, 0.082, 11.075], [3.788, 7.466, 11.054], [3.77, 5.011, 11.033], [2.55, 6.195, 11.623], [5.016, 0.378, 12.414], [0.299, 7.842, 12.915], [2.352, 1.5, 13.338], [4.916, 2.679, 13.812], [2.144, 6.281, 14.281], [4.254, 0.336, 15.143], [1.725, 9.168, 14.786], [4.167, 7.776, 15.133], [2.295, 3.791, 14.783], [4.701, 5.178, 14.986], [1.799, 1.561, 16.312], [4.232, 2.886, 16.641], [0.412, 7.581, 16.577], [1.816, 4.256, 16.632], [2.951, 8.78, 17.274], [0.399, -0.115, 17.939], [4.454, 5.393, 17.868], [1.909, 6.423, 18.568], [2.992, 1.142, 18.803], [4.498, 7.696, 19.15], [0.546, 2.515, 18.995], [3.014, 3.724, 19.517], [2.168, 8.896, 20.016], [4.604, -0.043, 20.671], [0.554, 4.861, 20.539], [2.26, 1.393, 20.8], [3.134, 6.16, 21.053], [0.512, 7.438, 21.565]]}}], "run_times": ["structure search with the learned potential PET-MAD (232 atoms): 1,290 s on 16 vCPUs (AMD EPYC).", "r²SCAN relaxation in our DFT code (232 atoms): 1,189 s on 16 vCPUs (Intel Xeon).", "r²SCAN single point in our DFT code (232 atoms): 1,507 s on 16 vCPUs (AMD EPYC)."]}